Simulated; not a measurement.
{"formula": "Fe2O3", "space_group": "R-3c", "property": "relaxed structure and ground state", "method": {"name": "BEEF-vdW", "program": "VASP 6.6.1", "in_general": "The crystal is relaxed with density functional theory in VASP, a plane-wave PAW code, using BEEF-vdW, a nonlocal van der Waals functional that was trained on molecules, solids and surfaces, with spin. DFT starts from a learned potential's guess (PET-MAD or PET-OMat) where that lies near the starting structure, and from the starting structure too where the guess goes far. A few collinear magnetic orders are tried wherever a moment survives, and the relaxation keeps the starting symmetry unless such an order lowers it. All this is at 0 K, for perfectly ordered crystals, without zero-point energy, spin–orbit coupling or a Hubbard U. VASP gives the energies, forces and stresses, and our own optimiser moves the atoms and the cell, with the stress corrected for the finite cutoff."}, "structure": {"cell": {"a": 5.056, "c": 13.951}, "sites": [["Fe", "12c", 0, 0, 0.143], ["O", "18e", 0.3094, 0, 0.25]], "relaxed_in": "BEEF-vdW", "starting_structure": "a measured one from the Crystallography Open Database", "before_relaxation": {"space_group": "R-3c", "cell": {"a": 5.036, "c": 13.747}, "sites": [["Fe", "12c", 0, 0, 0.1448], ["O", "18e", 0.3061, 0, 0.25]]}}, "values": {"volume_Å3_per_atom": 10.29, "density_g_per_cm3": 5.15, "formation_energy_eV_per_atom": -1.33, "band_gap_eV": 0.79, "least_direct_gap_eV": 0.81, "magnetic_order": "antiferromagnetic", "net_spin_moment_μB_per_formula_unit": 0.0, "largest_atomic_spin_moment_μB": 3.46}, "measured": ["Measured at an unlisted temperature: a = 5.036 Å and c = 13.747 Å (Maslen et al., Acta Crystallographica B, 1994; COD 2101167). The relaxed volume is 2.3% larger. In the measured cell, the relaxed fractional coordinates put every atom within 0.03 Å of its measured place."], "notes_on_the_results": {"notes": ["Relaxed Fe₂O₃: space group R-3c, 10 atoms in the primitive cell, 10.29 Å³ per atom, 5.15 g/cm³", "Neighbours: Fe has 6 O (3 at 1.94 and 3 at 2.16 Å) [FeO₆ octahedron, uneven bonds, angles 78 to 103°]. O has 4 Fe (2 at 1.94 and 2 at 2.16 Å). The shortest Fe–Fe distance is 2.99 Å.", "Formation energy: −1.330 eV per atom, from ferromagnetic bcc Fe (space group Im-3m) and O₂ molecules.", "Magnetism: antiferromagnetic, with no net moment. Spins are opposed in 1/4 of the Fe–Fe pairs at 2.99 Å and in all at 3.36 Å. The moments within atomic spheres, whose radii are about 0.4 of each atom's shortest bond and so grow with it, are Fe ±3.46 μB.", "This is the lowest state found from 16 collinear starts. On the structure relaxed from parallel spins, rougher runs with fewer k-points give the states these energies in meV per Fe, by the share of Fe–Fe pairs that are opposed: this order (all at 2.73 Å, none at 2.95 Å and all at 3.73 Å), −433; none at 2.73 Å, half at 2.95 Å and half at 3.73 Å, −306; none at 2.73 Å, 2/3 at 2.95 Å and 2/3 at 3.73 Å, −292; none at 2.73 Å, all at 2.95 Å and all at 3.73 Å, −267; parallel, 0. With each relaxed and with the full k-points, this state lies 497 meV per Fe below parallel spins. The list leaves out further states, from −241 up. In the list, the states at −292 and 0 are metals.", "Band gap (BEEF-vdW): 0.79 eV, indirect, from a point near k = (0.15, 0.44, 0.11) to a point near k = (0.03, 0.52, 0.06). At their nearest, the two edges' k-points lie 0.16 Å⁻¹ apart. The least direct gap is 0.81 eV, at a point near k = (0.12, 0.46, 0.15). Here k is in the reciprocal axes of the conventional cell."]}, "run_times": {"this_calculation": ["VASP, BEEF-vdW single point, 16 runs (10 atoms): from 25 s (5×5×5 k-mesh, light settings) to 4.8 min (448 k-points, spin-polarised) on 16 vCPUs, summing to 31 min.", "VASP, BEEF-vdW single point, 6 runs (20 atoms, spin-polarised, light settings): from 2.2 min (75 k-points) to 6.0 min (100 k-points) on 32 vCPUs (AMD EPYC), summing to 24 min.", "The learned potential PET-OMat, finite-difference Hessian to precondition DFT's relaxation, 3 runs: from 7 s (10 atoms) to 10 s (20 atoms) on 4 vCPUs (AMD EPYC), summing to 26 s.", "VASP, BEEF-vdW relaxation, 2 runs (10 atoms, spin-polarised): 6.8 min (98 k-points, 5 steps) and 12 min (6×6×6 k-mesh, 7 steps) on 16 vCPUs (AMD EPYC).", "VASP, BEEF-vdW relaxation (20 atoms, 49 k-points, spin-polarised, 6 steps): 12 min on 32 vCPUs (AMD EPYC).", "VASP, BEEF-vdW single point with band energies (10 atoms, 6×6×6 k-mesh, bands at 414 k-points, spin-polarised): 15 min on 16 vCPUs (AMD EPYC).", "Together these used 36 vCPU-hours."]}}